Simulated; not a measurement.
{"formula": "La4CuAg", "space_group": "P4/mmm", "property": "a calculation that gave no result", "of": {"calculation": "magnetocrystalline anisotropy", "settings": {"functional": "r2SCAN", "self-consistent": false}}, "method": {"name": "magnetocrystalline anisotropy, for the crystal as relaxed in r²SCAN", "program": "dft"}, "notes": ["The remaining notes are on the crystal's structure and ground state.", "r²SCAN can give a metal moments that are too large, or that the real one lacks, and can choose the wrong order."], "structure": {"cell": {"a": 3.764, "c": 12.813}, "sites": [["La", "2g", 0, 0, 0.3504], ["La", "2h", 0.5, 0.5, 0.1337], ["Cu", "1a", 0, 0, 0], ["Ag", "1d", 0.5, 0.5, 0.5]], "relaxed_in": "r²SCAN", "starting_structure": "a calculated one from the Alexandria database"}, "ground_state": {"method": "r²SCAN", "program": "dft", "energy_above_hull_meV_per_atom": 21, "magnetic_order": "ferromagnetic"}, "notes_on_the_results": {"notes": ["The anisotropy is not settled, since the spins' response to spin–orbit coupling could not be solved."]}, "run_times": {"this_calculation": ["r²SCAN single point with force-theorem magnetic anisotropy, stopped by an error (6 atoms, 200 k-points, spin-polarised): 21 s on 16 vCPUs (AMD EPYC)."]}}